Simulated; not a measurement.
{"formula": "CdGeN2", "space_group": "Pna2_1", "property": "point defect", "of": {"defect": "Pr on Cd's site"}, "method": {"name": "HSE06 supercell at one k-point, with the atoms held where r²SCAN left them after a search in PBEsol, and corrected for its size, with the 4f electrons of Pr held in the core, as many as Pr³⁺ has", "program": "VASP 6.6.1, with our DFT code for the band gap and the permittivities, and pydefect 0.10.1 for the correction", "known_error": "This sort of defect wasn't checked systematically, but donors' levels deeper than 0.1 eV were 0.3 eV from measured ones on average, and anion vacancies' 0.5 eV; any level at which the 4f shell of Pr gains or loses an electron is missing, and so is any charge that needs one."}, "notes": ["Charges from +1 to −1 were calculated, in a supercell of 64 atoms whose images lie 10.4 Å apart. There, at one mean-value k-point, away from Γ, VASP relaxed ten defect structures with PBEsol, and then, with r²SCAN, the best at each charge that the defect held. A relaxation stops, often at its first step in the second functional, once it is predicted to gain under 4 meV more in the first or 8 meV in the second, and that gain is counted. One that runs out of steps may have up to 50 meV left. The size correction (after Kumagai and Oba) uses a static permittivity of 10.8 to 11.9 by axis.", "Only the nearest neighbours are listed, so longer bonds may be left out.", "A shallow level's depth isn't the hybrid's own, since the model takes its mass and permittivity from the study in r²SCAN.", "The remaining notes are on the crystal's structure and ground state.", "The gap in r²SCAN is typically 20 to 30% too narrow, by our tests."], "caution": "Some of these results are doubtful; see the notes after them.", "structure": {"cell": {"a": 5.613, "b": 6.891, "c": 5.425}, "sites": [["Cd", "4a", 0.0789, 0.1236, 0], ["Ge", "4a", 0.0662, 0.6254, 0.0033], ["N", "4a", 0.0475, 0.5928, 0.3435], ["N", "4a", 0.1143, 0.1576, 0.4151]], "relaxed_in": "r²SCAN", "starting_structure": "a calculated one from the Materials Project"}, "values": {"host_band_gap_eV": 2.27, "stable_charges": [1, 0], "transition_levels": [{"charges": "+1/0", "above_valence_band_eV": 2.25, "below_conduction_band_eV": 0.02, "kind": "shallow donor"}]}, "ground_state": {"method": "r²SCAN", "program": "our DFT code", "energy_above_hull_meV_per_atom": 0, "magnetic_order": "none"}, "notes_on_the_results": {"notes": ["VASP then ran HSE06 on two of the defect's structures and on the perfect cell, with the atoms held. Those are the states that were stable in r²SCAN or might become so, and the hybrid hasn't tested any other charge. The valence-band top is the perfect cell's highest level, moved by r²SCAN's step from its k-point to the true top, and the gap of 2.3 eV is HSE06's by our DFT code.", "As the Fermi level rises through the gap, the defect's charge goes from +1 to 0. (+1/0) is shallow: no deeper state of its electron was found, and a hydrogen-like model with a calculated band mass of 0.17 free-electron masses binds it by roughly 0.018 eV. No negative state was found to be stable in the gap.", "Counting from the valence-band top, the study from r²SCAN's energies, in the same gap, has (+1/0) shallow, about 0.018 eV from the conduction-band bottom by a hydrogen-like model.", "At a charge of +1, it has 4 N at 2.34 to 2.38 Å, where Cd had 4 N at 2.25 to 2.27 Å.", "In HSE06 some of the charge is in a band at a charge of 0, so that state is left out.", "The 4f electrons of Pr are held in the core, so any band edge, level or trapping that they would bring is left out. At a charge of −1 the extra electrons spread widely from each of the search's usual starting structures that settled in PBEsol, whose conduction band lies too low. So four distorted starting structures were relaxed again at a k-point where that band lies 0.87 eV higher. None gave a settled structure with those electrons localised in the gap. A DX centre isn't ruled out.", "These further numbers aren't settled. A state at a charge of 0 isn't counted, since some of the charge is in a band. If it is counted, then by HSE06's own states, at +1 and 0, (+1/0) lies 0.96 eV inside the conduction band. The energy of so spread an electron depends on the cell. At its one k-point, the perfect crystal's lowest empty level lies 1.27 eV above the conduction-band bottom, and the electron gains up to 0.16 eV by exchange with itself."]}, "run_times": {"this_property": ["Our DFT code, r²SCAN single point (16 atoms, 48 k-points): 8 s on 4 vCPUs (Intel Xeon 6975P-C).", "Our DFT code, HSE06 single point with band energies (16 atoms, 90 k-points, bands at 1 k-point): 1.9 min on 16 vCPUs (AMD EPYC).", "Our DFT code, r²SCAN single point with band energies (16 atoms, 108 k-points, bands at 4 k-points): 14 s on 4 vCPUs (AMD EPYC 9R45).", "Our DFT code, r²SCAN DFPT Γ-point phonons, permittivity and Born charges with their ground state (16 atoms, 120 k-points, further k-points of its own for the field's response): 9 s on one H100 GPU.", "pydefect, finite-size charge corrections, 10 runs: 3 to 4 s each on 4 vCPUs (AMD EPYC), summing to 33 s.", "Its runs, timed or not, include those on the perfect crystal, and the semilocal search for the defect's structures."]}}